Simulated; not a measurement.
{"formula": "TbCuB5O10", "space_group": "Ibam", "property": "band gap", "method": {"name": "HSE06, without phonons or spin–orbit coupling", "program": "our DFT code", "known_error": "In our tests on nine magnetic oxides of copper, HSE06's gap was always wider than the measured one, by 1.4 eV on average."}, "notes": ["The least direct gap is taken within one spin.", "HSE06's band edges were sought on its k-mesh, at points where the ground state's bands lie at or near their edges, and where its own levels pointed to a narrower gap. So a place that symmetry doesn't fix is usually taken from those bands, and is only rough.", "Real 4f levels can lie within the gap, and absorb light below it.", "Excitations within a partly filled d shell can absorb light far below this gap.", "Coordinates of k are in the reciprocal axes of the conventional cell.", "The remaining notes are on the crystal's structure and ground state.", "A measured crystal that otherwise matches it is reported with a distortion to a lower symmetry, which the calculated one lacks.", "Tb is calculated as trivalent, with its 4f electrons held in the core, so their moment and levels are left out. Its PAW file is pslibrary's, regenerated with an added f projector that was set by agreement with VASP.", "r²SCAN can choose the wrong magnetic order, or give one to a crystal that really has none."], "caution": "The crystal's structure or ground state is in some doubt; see the notes after the results.", "structure": {"cell": {"a": 6.261, "b": 8.465, "c": 12.713}, "sites": [["Tb", "4a", 0, 0, 0.25], ["Cu", "4c", 0, 0, 0], ["B", "4b", 0.5, 0, 0.25], ["B", "16k", 0.1158, 0.3105, 0.0979], ["O", "8j", 0.1497, 0.3787, 0], ["O", "16k", 0.0606, 0.1582, 0.1093], ["O", "16k", 0.1483, 0.4057, 0.1856]], "relaxed_in": "r²SCAN", "starting_structure": "a measured one from the Crystallography Open Database"}, "values": {"band_gap_eV": 4.38, "gap_type": "between opposite spins", "valence_top_at": "Γ", "conduction_bottom_at": "near k = (0, 0.54, 0)", "least_direct_gap_eV": 4.64, "least_direct_gap_at": "Γ", "sizes_of_the_largest_moments_within_atomic_spheres_μB": {"Cu": 0.77}}, "ground_state": {"method": "r²SCAN", "program": "our DFT code", "energy_above_hull_meV_per_atom": 29, "band_gap_eV": 1.8, "magnetic_order_without_4f_moments": "ferromagnetic", "kind_of_order_is_decided_in_this_method": false}, "notes_on_the_results": {"notes": ["The valence top is in the majority spin, and the conduction bottom in the other.", "The remaining notes are on the crystal's structure and ground state.", "The crystal's relaxation began in space group Iba2 with 34 atoms in the primitive cell, and ended within 0.03 Å of the higher symmetry of space group Ibam.", "Tb's filled 4f level can really lie above the anions' bands, and narrow the gap greatly. Tb₂O₃'s measured optical gap is 3.8 eV (quoted by Gillen et al., arXiv:1208.0503), while in our test HSE06 gave 5.1 with Tb's 4f shell frozen.", "The magnetic order is undecided, since the lowest states are too close to rank with confidence."]}, "run_times": {"this_property": ["Our DFT code, HSE06 single point with band energies (34 atoms, 32 k-points, bands at 2 k-points, spin-polarised): 8.1 min on 16 vCPUs (AMD EPYC)."]}}